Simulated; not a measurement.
{"fragment": "Ni(C2H5)Cl", "formula": "NiC2H5Cl", "face": "Ni(111)", "about": "Part of a network of reactions for the thermal atomic layer deposition of Ni on itself. The slab was cut from the crystal at rev-vdW-DF2's lattice (a = 3.497 Å), and is 6.1 Å thick, with its lowest 50% of atoms held. It's a magnet in rev-vdW-DF2, with up to 0.7 μB on an atom, and the learned potentials that proposed its structures take no spin. In rev-vdW-DF2's tests of this slab with Cl, CO and an adatom, a finer k-mesh than the energies' moved an energy of adsorption by up to 0.01 eV (0.8%), a wider cell (where the site was the same) by 0.007 eV (0.4%), and more held layers by 0.01 eV (0.6%), where the percentages are of those energies' mean size. r²SCAN+rVV10 makes the clean slab a stronger magnet than rev-vdW-DF2 does (0.81 μB an atom against 0.65), and can stand apart on it: counted from CH₄ and H₂, it puts a C atom 0.48 eV higher, against at most 0.13 on the pure metals without spin.", "method": "Plane-wave PAW DFT. rev-vdW-DF2 made the structures and vibrations, from starts that learned potentials proposed, and r²SCAN+rVV10, optB88-vdW and RPBE are single points on those structures. optB88-vdW is close kin to rev-vdW-DF2, so their agreement shows little, and RPBE has no dispersion, so it binds large fragments too weakly. A star marks what is adsorbed. Each fragment is alone in its cell on a clean face, where a film that grows is crowded and rough. Energies are electronic, with no zero-point energy unless they say so. The slab is Ni64, with its lowest 32 atoms held, in a cell of 0.85 nm² by 22.5 Å, with a dipole correction. Its k-mesh is 2×2 shifted for structures and 3×3 shifted for energies, which are extrapolated from a Gaussian smearing of 0.2 eV. Each energy had a search for lower electronic states. rev-vdW-DF2's also tested for a magnet, and the other methods have spin only where it found one. Free molecules and solids were relaxed in rev-vdW-DF2 too, in cells and meshes of their own, and each method has one cutoff for them and the slab. Atoms count as bonded within 1.22 times the sum of their covalent radii plus 0.1 Å, and hollows of different stacking aren't told apart. Wavenumbers are with the slab held still, so by the reduced mass the stretch of a bond to one of its atoms is too low, by up to about half where that atom is much the lighter.", "search": "The learned potential PET-MAD relaxed 112 starts, which were made by docking it at random sites. It then tried 64 changes to the lowest. Another learned potential relaxed 144 more starts. DFT relaxed 5 of the proposed structures.", "known_errors": ["Against 9 binding energies of H, O and small molecules on Ru, Rh and Ir, derived from measurements, the mean absolute error was 0.33 eV (29% of the mean size) in rev-vdW-DF2, 0.49 (43%) in r²SCAN+rVV10, 0.33 (29%) in optB88-vdW and 0.29 (25%) in RPBE. In rev-vdW-DF2, all of them were too strong. RPBE's error is mostly that of NH₃ and two alkanes, which it binds too weakly or not at all. In rev-vdW-DF2, 7 differences between them of over 0.2 eV (0.61 on average) were 25% off, and 100% had the right sign. So rev-vdW-DF2 missed our pass mark (0.2 eV and 25%, with differences under 50% off and 85% right in sign). Trends between faces are barely tested. No measured case had a halogen, a precursor or a large ligand, or was on Mo or a compound.", "In all 26 whole reactions that were checked against tabulated enthalpies (of metal halides, carbonyls and RuO₄), all four methods put the way from the gaseous precursor to the film too far uphill, by a mean 1.6 to 1.9 eV a molecule (47% to 57% of the mean size). Their spread doesn't show this error, and how it's shared among the steps is unknown.", "A random 75 early fragments were searched again, about three times as hard and from another seed. In rev-vdW-DF2 that found a state over 0.1 eV lower (3% of a mean formation energy) in 6 of them, by at most 0.8 eV. The larger ones among them had had about 50 to 65 starts on PET-MAD, where later ones have 112."], "first_starts_that_became_something_else_on_PET-MAD": {"Ni(C2H5)* + Cl*": 2, "NiH(C2H4)Cl*": 2}, "formation_energy_eV": {"reaction": "Ni(solid) + 2 CH4(g) + HCl(g) → Ni(C2H5)Cl* + 2 H2(g)", "rev-vdW-DF2": 0.53, "r²SCAN+rVV10": 0.38, "optB88-vdW": 0.42, "RPBE": 1.64, "range": "1.26 eV, 170% of their mean size (0.15 eV without RPBE)", "signs": "agree"}, "in_rev-vdW-DF2": {"bonded": "Ni to 3 Ni; C to 1 Ni; Cl to 1 Ni", "bonds_to_the_slab_Å": {"Ni1–Ni(s)": [2.3, 2.3, 2.49], "C2–Ni(s)": [2.2], "Cl9–Ni(s)": [2.27]}, "own_bonds_Å": {"Ni1–C2": 1.93, "C2–H3": 1.13, "C2–H4": 1.11, "C2–C5": 1.53, "C5–H6": 1.1, "C5–H7": 1.1, "C5–H8": 1.1, "Ni1–Cl9": 2.18}, "bader_charge_e": -0.33, "bader_charges_e": {"Ni1": 0.37, "C2": -0.28, "H3": 0.01, "H4": 0.02, "C5": 0.02, "H6": 0.01, "H7": -0.0, "H8": 0.01, "Cl9": -0.5}, "work_function_eV": {"clean": 5.33, "with_it": 4.82}, "d_band_centre_of_the_bonded_atoms_when_clean_eV": -1.46, "moment_of_the_cell_μB": {"clean": 41.45, "with_it": 41.9}, "largest_move_of_a_slab_atom_Å": 0.23, "wavenumbers_cm-1": "51 65 77 84 129 137 171 187 206 250 301 447 464 844 908 964 1117 1162 1314 1350 1416 1425 2617 2857 2907 2959 2978", "poses_and_their_eV_above_it_on_the_structures_mesh": [["Ni to 3 Ni; C to 1 Ni; Cl to 1 Ni", 0.0], ["Ni to 3 Ni; C to 1 Ni; Cl to 1 Ni", 0.02]], "structure_Å": "Ni1 0.00 0.00 1.85; C2 -1.60 0.91 2.43; H3 -2.36 1.59 1.95; H4 -0.98 1.61 3.03; C5 -2.31 -0.15 3.27; H6 -3.06 -0.69 2.67; H7 -1.62 -0.90 3.69; H8 -2.83 0.32 4.12; Cl9 1.83 -1.05 2.40; Ni(s) 0.84 1.03 -0.04; Ni(s) -0.47 -1.23 -0.04; Ni(s) -1.64 0.95 0.23; Ni(s) 2.04 -1.17 0.14"}, "run_times": ["a search for a fragment's poses with the learned potential PET-MAD (73 atoms): 964 s on 16 vCPUs (Intel Xeon).", "relaxations with a learned potential, and not DFT (73 atoms): 18 s on one shared H100.", "rev-vdW-DF2 relaxation of a slab, 6 runs (64 to 73 atoms): 78 to 484 s each on 16 vCPUs (AMD EPYC).", "rev-vdW-DF2 single point on a slab, with a search for lower electronic states, 3 runs (64 to 73 atoms): 145 to 270 s each on 16 vCPUs (AMD EPYC, Intel Xeon).", "r²SCAN+rVV10 single point on a slab, with a search for lower electronic states, 2 runs (64 to 73 atoms): 426 to 550 s each on 16 vCPUs (AMD EPYC, Intel Xeon).", "optB88-vdW single point on a slab, with a search for lower electronic states, 2 runs (64 to 73 atoms): 158 to 190 s each on 16 vCPUs (AMD EPYC).", "RPBE single point on a slab, with a search for lower electronic states, 2 runs (64 to 73 atoms): 175 to 316 s each on 16 vCPUs (AMD EPYC, Intel Xeon).", "rev-vdW-DF2 force constants of an adsorbate by finite differences in the DFT code, 2 runs (73 atoms): 925 to 956 s each on 16 vCPUs (Intel Xeon)."]}